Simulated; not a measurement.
{"formula": "CsSb2O4(PO4)", "space_group": "C2/m", "property": "band gap under pressure", "method": {"name": "r²SCAN, from cells of slightly less and more volume with the shape and atoms relaxed, at 0 K", "program": "dft", "known_error": "In our tests of r²SCAN on nine mostly stiff crystals without moments, the gap's dE/d ln V was on average 1.0 eV from the measured one and its dE/dP 7 meV per GPa, though a soft crystal's error per GPa can be many times that."}, "notes": ["The slopes leave out spin–orbit coupling, which can change them.", "The remaining notes are on the crystal's structure and ground state.", "The gap in r²SCAN is typically 20 to 30% too narrow, by our tests."], "structure": {"cell": {"a": 18.278, "b": 7.196, "c": 13.759, "beta": 120.42}, "sites": [["Cs", "4i", 0.1115, 0, 0.4276], ["Cs", "4i", 0.1364, 0, 0.9146], ["Sb", "4i", 0.3732, 0, 0.2295], ["Sb", "4i", 0.451, 0, 0.7363], ["Sb", "8j", 0.2057, 0.2511, 0.2307], ["P", "4i", 0.3413, 0, 0.4375], ["P", "4i", 0.3928, 0, 0.0038], ["O", "4i", 0.161, 0, 0.1897], ["O", "4i", 0.2478, 0, 0.7251], ["O", "4i", 0.338, 0, 0.0601], ["O", "4i", 0.39, 0, 0.5644], ["O", "4i", 0.4038, 0, 0.3936], ["O", "4i", 0.4872, 0, 0.0928], ["O", "8j", 0.0351, 0.3217, 0.7401], ["O", "8j", 0.1188, 0.2943, 0.2705], ["O", "8j", 0.127, 0.3233, 0.068], ["O", "8j", 0.2065, 0.2973, 0.808], ["O", "8j", 0.2153, 0.3245, 0.6042]], "relaxed_in": "r²SCAN", "starting_structure": "a measured one from the Crystallography Open Database"}, "values": {"gap_slope_with_pressure_meV_per_GPa": 124, "gap_slope_with_log_volume_eV": -10.4, "least_direct_gap_slope_with_log_volume_eV": -10.6, "hydrostatic_bulk_modulus_GPa": 83.8}, "ground_state": {"method": "r²SCAN", "program": "dft", "energy_above_hull_meV_per_atom": 0, "band_gap_eV": 3.06, "band_gap_with_spin_orbit_eV": 3.07, "magnetic_order": "none"}, "notes_on_the_results": {"notes": ["With 2% less and more volume (steps of 0.02 in ln V), and the shape and atoms relaxed, the pressure changes by +1.70 and −1.65 GPa, which is a bulk modulus of 83.8 GPa. Each 1% of volume changes a by 0.32%, b by 0.36% and c by 0.29%, and the angles too.", "The r²SCAN gap changes by +202 meV when squeezed and by −214 meV when stretched, so dE/d ln V is −10.41 eV and dE/dP is 124.3 meV per GPa.", "The least direct gap changes by +208 meV when squeezed and by −217 meV when stretched, so its dE/d ln V is −10.61 eV and its dE/dP is 126.7 meV per GPa."]}, "run_times": {"this_property": ["r²SCAN relaxation in a fixed cell, 7 runs (48 atoms, 60 k-points): from 31 s (4 steps) to 3.4 min (6 steps) on 16 vCPUs, summing to 9.6 min.", "r²SCAN single point with band energies, 3 runs (48 atoms, 24 k-points, bands at 28 k-points): 16 to 23 s each on 16 vCPUs (AMD EPYC), summing to 58 s.", "Together these used 2.8 vCPU-hours."]}}